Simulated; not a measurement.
{"formula": "GeV4Se8", "space_group": "I-4m2", "property": "surface energy and work function", "of": {"face": "(1 0 1)", "terminations": ["V, with 2 Se at 1.16 Å beneath it as cut", "Ge, with 4 Se at 0.79 Å beneath it as cut"]}, "method": {"name": "r²SCAN on a slab", "program": "dft", "known_error": "In our r²SCAN tests on four faces of Fe and Ni, work functions were 0.25 to 1.0 eV too low, and Fe's mean surface energy matched measurement; other magnets' are untested."}, "notes": ["The slab was started in the crystal's magnetic order, and no other was tried at the face.", "The surface stress is rough: in our test on one face of a metal, it went from 0.8 to 1.9 N/m with the mesh and the thickness.", "The moments are sizes, for each element's outermost atoms, however deep those lie. Each is within a sphere whose radius is about 0.4 of its atom's shortest bond, so a change in that bond at the face changes the value by that alone.", "The cut breaks 6.4 V–Se (2.65 to 2.71 Å) and 2.1 Ge–Se (2.45 Å) bonds per nm², for the two new faces together.", "The slab's two sides differ, so its energy and stress are their means, and any pair of numbers is in the order of the terminations.", "The slab is bare and stoichiometric. A learned potential (PET-OMat) chose its cut and starting positions, from which r²SCAN relaxed it, with its middle held. A reconstruction may have been missed, and no other thickness was tried.", "The remaining notes are on the crystal's structure and ground state.", "Without a U, r²SCAN can turn an insulating sulfide or selenide with moments into a metal, as r²SCAN did GaV₄S₈ in our tests, though most such metals had no gap in HSE06 either.", "r²SCAN can give a metal moments that are too large, or that the real one lacks, and can choose the wrong order."], "values": {"mean_surface_energy_J_per_m2": 0.6, "work_function_eV": [4.2, 5.45], "mean_tensile_surface_stress_averaged_over_directions_N_per_m": 0.6, "outer_atoms_move_out_from_slab_middle_A": [{"V": -0.14}, {"Ge": -0.04}], "moment_within_spheres_of_topmost_atoms_μB": [{"V": 1.88}, {"V": 1.39}], "their_moment_within_spheres_in_the_crystal_μB": [{"V": 1.78}, {"V": 1.78}]}, "structure": {"cell": {"a": 7.421, "c": 10.172}, "sites": [["Ge", "2a", 0, 0, 0], ["V", "8i", 0.2261, 0, 0.3982], ["Se", "8i", 0.244, 0, 0.6343], ["Se", "8i", 0.2742, 0, 0.1343]], "relaxed_in": "r²SCAN", "starting_structure": "a calculated one from the Materials Project", "slab": {"atoms": 26, "thickness_A": 12.0, "surface_cell": {"a": 7.31, "b": 7.31, "gamma": 119.0}}}, "ground_state": {"method": "r²SCAN", "program": "dft", "energy_above_hull_meV_per_atom": 0, "magnetic_order": "ferromagnetic"}, "notes_on_the_results": {"notes": ["The slab has a gap of 0.19 eV, at whose middle the Fermi level is taken.", "Another cut of this face gives 0.62 J/m², as the mean of its two sides.", "The remaining notes are on the crystal's structure and ground state.", "The crystal's relaxation began in space group F-43m with 13 atoms in the primitive cell, and didn't keep that symmetry."]}, "run_times": {"this_property": ["The learned potential PET-OMat, first guess at the structure, which DFT may not use (13 atoms): 21 s on 4 vCPUs (Intel Xeon).", "The learned potential PET-OMat, screening and relaxations of candidate slabs, 3 runs (at most 96 atoms): from 36 s (1 face) to 6.4 min (13 faces) on 16 vCPUs (AMD EPYC), summing to 8.9 min.", "r²SCAN relaxation in a fixed cell, 4 runs (spin-polarised, cell with vacuum): from 81 s (39 atoms, 25 k-points, 7 steps) to 13 min (52 atoms, 15 k-points, 10 steps) on 16 vCPUs (AMD EPYC), summing to 22 min.", "r²SCAN single point, 8 runs (spin-polarised): from 82 s (13 atoms, 704 k-points) to 9.2 min (52 atoms, 40 k-points, cell with vacuum) on 16 vCPUs (AMD EPYC), summing to 31 min.", "r²SCAN single point with band energies (26 atoms, 64 k-points, bands at 13 k-points, spin-polarised, cell with vacuum): 3.3 min on 16 vCPUs (AMD EPYC).", "Together these used 18 vCPU-hours.", "These runs were for 4 cuts of its faces together."]}}